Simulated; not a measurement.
{"formula": "K2AlF5", "space_group": "P4/mmm", "property": "large polarons", "method": {"name": "r²SCAN, by Fröhlich's model and Feynman's solution of it, from the band masses, the Born charges and the vibrations at Γ", "program": "dft", "known_error": "In our tests on six simple semiconductors and halides, the electrons' coupling lay within 20% of the value that follows from measurements in five (listed by Devreese, arXiv:cond-mat/0004497) and was half of it in CuCl (whose measured phonon we took from memory), and holes, edges of d or f bands and compounds of Pb, Bi or Po weren't tested."}, "notes": ["Masses are in electron masses, at the polar phonons' energy from each band edge, and α is the Fröhlich coupling. The model leaves out short-range forces, which can trap a carrier whatever its α.", "The remaining notes are on the crystal's structure and ground state.", "A real form can lie above another if it is made at high pressure or temperature. DFT can also misrank two forms, as r²SCAN puts rutile above anatase, and hcp Co above bcc.", "The gap of a halide in r²SCAN is typically 25 to 35% too narrow, by our tests."], "caution": "The crystal's structure or ground state is in some doubt; see the notes after the results.", "values": {"electron_frohlich_coupling": 5.43, "electron_polaron_binding_meV": 246, "electron_polaron_mass_m_e": 3.1, "hole_frohlich_coupling": 16.5, "hole_polaron_binding_meV": null, "hole_polaron_mass_m_e": null, "mean_longitudinal_polar_phonon_meV": 42}, "structure": {"cell": {"a": 5.901, "c": 3.69}, "sites": [["K", "2e", 0, 0.5, 0.5], ["Al", "1a", 0, 0, 0], ["F", "1b", 0, 0, 0.5], ["F", "4j", 0.2142, 0.2142, 0]], "relaxed_in": "r²SCAN", "starting_structure": "a measured one from the Crystallography Open Database"}, "ground_state": {"method": "r²SCAN", "program": "dft", "energy_above_hull_meV_per_atom": 10, "magnetic_order": "none"}, "notes_on_the_results": {"notes": ["ε∞ is 1.81 and ε₀ is 5.20, and 1/ε∞ − 1/ε₀, as a mean over directions, is 0.360. The longitudinal polar modes that screen most lie between 23 and 87 meV. One mean stands for them only roughly.", "Electrons, at Γ: the conductivity mass is 0.65, and α uses ⟨√m⟩² = 0.65. Summed over the polar modes, α is 5.43, and with a mean phonon of 42 meV the length √(ħ/2mω) is 11.9 Å. The polaron is bound by 246 meV, and its mass is 3.1.", "Holes, at Z: the conductivity mass is 5.8, and α uses ⟨√m⟩² = 6.0. Summed over the polar modes, α is 16.54, and with a mean phonon of 43 meV the length √(ħ/2mω) is 3.9 Å. The polaron is bound by 1360 meV, and its mass is 11000. With the band's anisotropy, the coupling adds to the polaron's mass, to first order, as α = 20.83 would in a round band. By direction and band, the masses run from about 3.2 to 34 or more, so one mass stands for them only roughly. The polaron's binding and mass count as no value, since so strongly coupled a carrier may well trap itself and hop, which a large polaron's model doesn't describe. Many carriers would lie further from the edge than the band was followed, so the conductivity mass and the polaron's mass are rough. At Γ the valence bands are within 0.05 eV of this edge, which a parabola with that conductivity mass wouldn't be, so the holes' values are rough.", "Each band within 0.12 eV of an edge is calculated out to 0.4 Å⁻¹ from it, and interpolated smoothly between the calculated directions. The conductivity mass is from the carriers' mean squared speed in those bands, by Boltzmann's weights. Their kT is set to two fifths of the phonons' energy, so that a parabolic band's current would be carried at that energy.", "For the coupling and the range of masses, a band is taken as a parabola in each direction, which understates α and the polaron's mass where it flattens further out. Where it doesn't reach the phonons' energy, the parabola is fitted where it comes nearest to that, and is rough. In the coupling, a split-off band counts by its Boltzmann factor at 300 K, or is left out if it's over 0.04 eV away and flat in some direction. A polaron's mass is the conductivity mass times the factor that Feynman's whole solution gives for the ellipsoid that best fits its band.", "The remaining notes are on the crystal's structure and ground state.", "The crystal lies 10 meV per atom above another structure of this formula, one built by analogy with a form of K₂FeF₅, in space group Pnma."]}, "run_times": {"this_property": ["r²SCAN DFPT Γ-point phonons, permittivity and Born charges with their ground state (8 atoms, 72 k-points, further k-points of its own for the field's response): 46 s on 4 vCPUs (Intel Xeon).", "r²SCAN single point with band energies, 5 runs (8 atoms, 72 k-points): from 6 s (bands at 5 k-points) to 13 s (bands at 49 k-points) on 4 vCPUs (Intel Xeon), summing to 47 s.", "r²SCAN single point with band energies, 5 runs (8 atoms, 72 k-points, bands at 5 k-points): 6 to 16 s each on 4 vCPUs (Intel Xeon), summing to 48 s.", "Together these used 9.4 vCPU-minutes."]}}